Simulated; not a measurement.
{"subject": "InGaZnO₄ with Re on 11.1% of the Ga sites (1.4×10²¹ cm⁻³)", "series": ["Dopants on 11.1% of the Ga sites of InGaZnO₄ (1.4×10²¹ cm⁻³)", "Re on Ga in InGaZnO₄"], "host": {"name": "InGaZnO₄", "space_group": "R3m", "conventional_vectors_ang": {"a": [-1.655, 2.867, 0.0], "b": [3.311, 0.0, 0.0], "c": [0.0, 0.0, -25.765]}, "about": "Its lattice was relaxed beforehand in our DFT code, with r²SCAN. It's a crystal with its Ga and Zn in separate layers. Real IGZO has those mixed, and in transistors is mostly amorphous.", "conduction_edge_at": "Γ", "valence_edge_at": "0.33 of the way from Γ to Z"}, "cell": {"about": "One neutral dopant in a periodic cell with the undoped lattice, so the dopants form an ordered array, all of them substitutional, with no pairs, clusters or compensating defects. It doesn't show whether so much can be dissolved, or how much of it would be active in a real sample. In particular, one neutral dopant can't form a negative DX centre by taking another's electron.", "formula": "Zn9In9Ga8O36Re", "nearest_dopants_apart_ang": 9.9, "vectors_ang": [[-4.966, 8.601, 0.0], [9.932, 0.0, 0.0], [4.966, -0.956, -8.588]]}, "structure": {"method": "r²SCAN in VASP 6.6.1 (our patched build), on a k-mesh of 3×3×3, through Γ, with our own optimiser. PBEsol first relaxed 7 starts with no symmetry in a cell of 63 atoms: the dopant on its site, with its neighbours moved out or in, with a bond broken in either of two ways, and shaken. r²SCAN then relaxed the lowest few there, each with the symmetry that it nearly had, and the best once more with no symmetry and a bond stretched. That search was repeated in a cell of 28 atoms, where free electrons cost more, and its best form, if new, was tried too. A form with less symmetry is taken only if it's lower by about 0.03 eV. In r²SCAN, a dopant whose valence differs from the replaced atom's began with a moment, and unless one is given lost it, or was lower without it. A hybrid's own relaxation, which wasn't run, might trap a carrier that this leaves free.", "known_error": "The search can miss a lower form for a dopant with two or more spare electrons. ", "site": "Ga site, beside 5 O", "point_group": "m", "dopant's_move_ang": 0.28, "bonds_ang": ["O 2.000", "O 2.000", "O 2.020", "O 2.034", "O 2.218"], "moment_bohr_magnetons": 4.0, "the_replaced_atom's_bonds_ang": ["O 1.911", "O 1.911", "O 1.911", "O 1.954", "O 1.971"], "atoms_near_the_dopant_ang": ["Re 0.000 0.000 0.000", "O -1.871 0.708 0.004", "O 1.871 0.708 0.004", "O 0.000 -0.198 2.010", "O 0.000 -0.173 -2.027", "O 0.000 -2.217 -0.024", "Ga -1.663 2.612 0.025", "Ga 1.663 2.612 0.025", "Zn -1.737 0.711 -2.540", "Zn 1.737 0.711 -2.540", "Zn 0.000 -2.164 -2.472", "Ga 3.391 -0.332 0.029", "Ga -3.391 -0.332 0.029", "Ga 1.644 -3.135 0.020", "Ga -1.644 -3.135 0.020", "O 0.000 3.559 0.012", "In -1.678 0.696 3.076", "In 1.678 0.696 3.076", "O -1.662 2.601 -1.946", "O 1.662 2.601 -1.946", "O -1.655 2.594 1.975", "O 1.655 2.594 1.975", "In 0.000 -2.183 3.033", "O 3.337 -0.309 -1.974", "O -3.337 -0.309 -1.974", "O 3.333 -0.300 2.001", "O -3.333 -0.300 2.001", "O 3.323 -2.213 0.006", "O -3.323 -2.213 0.006", "O 1.663 -3.131 -1.960", "O -1.663 -3.131 -1.960", "O 1.657 -3.125 1.979", "O -1.657 -3.125 1.979"], "other_forms": [{"energy_over_it_eV": 0.1, "site": "Ga site, beside 5 O", "point_group": "m", "dopant's_move_ang": 0.19, "bonds_ang": ["O 1.985", "O 2.021", "O 2.036", "O 2.103", "O 2.103"], "moment_bohr_magnetons": 3.93}], "notes": ["This cell's shape keeps only a mirror of the crystal's symmetry.", "Another site or form lies close, and the other methods might prefer it."]}, "lattice_strain": {"method": "r²SCAN in VASP 6.6.1 (our patched build): the doped cell's stress, less the undoped cell's and corrected for the plane waves' cutoff and the forces left on its atoms, over the host's stiffness. This is the strain that would free the cell, to first order, averaged over the dopant's orientations. It includes the free carriers' own effect. The bands below are at the undoped lattice, and the gap's further change is the undoped host's under this strain, in r²SCAN.", "known_error": "Against measured lattices, for 17 dopants in Si, Ge, diamond, GaAs, GaSb and two oxides, the median error in the strain over the dopants' density was 0.25 Å³, or 9%, with every sign right, which passed our check. In those oxides, Nb's in SrTiO₃ was 1% too large, and Sn's in In₂O₃ 37% too small. It has no layered host.", "mean_linear_strain_percent": 0.345, "by_axis_percent": {"across c": 0.484, "along c": 0.067}, "linear_strain_over_the_dopants'_density_ang3": 2.53, "gap's_further_change_eV": -0.033}, "bands": {"method": "Each method is a self-consistent run in VASP 6.6.1 (our patched build) on the structure above, with a Gaussian smearing of 0.08 eV and no spin–orbit coupling. Our own script unfolds its orbitals by projecting them on the host's Bloch states. A doped cell's band edge is where most of the weight of the host's edge state has gone, so the dopant's own states may lie in the gap beyond it. Where the dopant splits degenerate states, an edge or valley is the mean of those that fold onto one k-point of the cell. Changes are from the same cell with no dopant, and an edge's own shift is against the mean potential at the cores of the host's atoms beyond the dopant's neighbours. A share on an atom is that of the weight within all the atoms' spheres. Carriers count as free where over half of their orbital (or 35%, if that gives a whole number of them) lies on the host's few states nearest the edge, or nearly all on its nearest dozen, and the edge itself holds some. Two filled orbitals that share one such state evenly count as one. The plane waves reach 430 eV, with the PAW files Ga_d_GW, In_d_GW, O_GW, Re_pv and Zn_GW. The array folds host states near the conduction edge onto each other, and the dopant's self-consistent potential mixes them. The scattering potential is the root-mean-square matrix element between those that first become nearly level, about 1.51 eV from the edge and 0.73 Å⁻¹ apart, times the cell's volume. Where a second band is nearly level at the same wavevector, the mean includes the element with it too, which may be zero by symmetry. In the Born approximation the rate of scattering between them goes as its square. It isn't a mobility, and says nothing of scattering between other states. It's left out where the dopant mixes them strongly with further levels. Levels are from the doped cell's valence edge, and their ranges are over the k-points that were run. The dopant's own are the states with over a quarter of their weight on it, within the energies that were looked at. For these levels, an edge that isn't well defined is taken as the undoped cell's, aligned by the potential at the cores, or, in a cell with no free carriers or partly filled band, as its lowest empty level, if that is higher.", "known_error": "Which of a dopant's carriers are bound, and its own levels, weren't checked against measurements, and one dopant in a cell can't be a mixture of charge states. Mo on 6.25% of In₂O₃'s In sites has no free electrons here in HSE06, though measured Mo-doped films have 2 to 5×10²⁰ cm⁻³. In our tests on F in ZnO and Al in Si, a cutoff of 620 eV with finer grids moved the meta-GGAs' change of gap, Fermi level and mass by at most 1%. For Al in 54 atoms of Si, a finer k-mesh moved HSE06's by 3%, 1% and under 1%. The array's shape matters. For 147 dopants in two shapes of cell, scaled to one concentration, r²SCAN's change of gap differed by a median of 0.012 eV (28% of it), and for one in ten by over 0.04 eV, or more than its own size. ", "HSE06, a screened hybrid": {"k_mesh": "2×2×2, shifted off Γ", "spin": "It was started with a moment, and the array's moments are all parallel. An edge's level is the two spins' mean.", "outcome": "It gives no free carriers.", "moment_bohr_magnetons": {"cell": 4.0, "in_the_dopant's_sphere": 2.92, "in_its_neighbours'": 0.34}, "undoped_gap_eV": 2.995, "gap_change_eV": 0.183, "conduction_edge": {"shift_eV": 0.151, "weight_kept_percent": 82, "on_the_dopant_percent": 6.7, "split_in_the_majority_spin_between": [{"shift_eV": -1.225, "weight_percent": 16}, {"shift_eV": 0.226, "weight_percent": 82}], "minority_spin_over_majority_eV": -0.152}, "valence_edge": {"shift_eV": -0.032, "weight_kept_percent": 90, "on_the_dopant_percent": 0.8, "minority_spin_over_majority_eV": 0.039}, "gap_between_the_cell's_filled_and_empty_bands_at_the_k_points_run_eV": 1.227, "conduction_band_at_the_level_that_one_electron_for_each_dopant_would_reach": {"slope_over_the_undoped_band's": 0.96, "with_only_the_seven_nearest_put_down_to_the_array": 0.96, "with_the_array's_own_slowing": 0.95, "weight_kept_percent": 94, "on_the_dopant_percent": 3.2, "mostly_in_its_shell": "d", "on_the_replaced_atom_when_undoped_percent": 1.8}, "scattering_potential_for_electrons_eV_ang3": 47.0, "impurity_bands_in_the_gap": [{"spin": "majority", "range_at_its_few_k_points_eV": [1.39, 1.41], "on_the_dopant_percent": 66, "on_its_neighbours_percent": 22, "can_hold_electrons": 1}, {"spin": "majority", "range_at_its_few_k_points_eV": [1.7, 1.87], "on_the_dopant_percent": 64, "on_its_neighbours_percent": 22, "can_hold_electrons": 3}], "dopant's_own_levels": [{"shell": "d", "lies": "in the gap", "spin": "majority", "mean_eV": 1.41, "range_eV": [1.4, 1.41], "filled_percent": 100, "on_the_dopant_percent": 66}, {"shell": "d", "lies": "in the gap", "spin": "majority", "mean_eV": 1.79, "range_eV": [1.7, 1.87], "filled_percent": 100, "on_the_dopant_percent": 65}, {"shell": "d", "lies": "in the conduction band", "spin": "minority", "mean_eV": 5.53, "range_eV": [5.27, 5.75], "filled_percent": 0, "on_the_dopant_percent": 71}], "energies_looked_at_eV": [-1.1, 6.7], "notes": ["The cell's own gap is narrower than that between these edges, since other states lie between them.", "Its k-mesh is too coarse to give a wide band's mean level or filling, and may part one such band into several entries."]}, "r²SCAN, a meta-GGA": {"k_mesh": "3×3×3, through Γ", "spin": "It was started with a moment, and the array's moments are all parallel. An edge's level is the two spins' mean.", "outcome": "It gives no free carriers.", "moment_bohr_magnetons": {"cell": 4.0, "in_the_dopant's_sphere": 2.86, "in_its_neighbours'": 0.39}, "undoped_gap_eV": 1.749, "conduction_edge": {"note": "It isn't well defined, since the dopant spreads its weight over levels that lie well apart.", "split_in_the_majority_spin_between": [{"shift_eV": -0.512, "weight_percent": 38}, {"shift_eV": 0.35, "weight_percent": 59}]}, "valence_edge": {"shift_eV": -0.033, "weight_kept_percent": 91, "on_the_dopant_percent": 0.9, "minority_spin_over_majority_eV": 0.036}, "gap_between_the_cell's_filled_and_empty_bands_at_the_k_points_run_eV": 0.23, "conduction_band_at_the_level_that_one_electron_for_each_dopant_would_reach": {"slope_over_the_undoped_band's": 0.95, "with_only_the_seven_nearest_put_down_to_the_array": 0.95, "with_the_array's_own_slowing": 0.94, "weight_kept_percent": 93, "on_the_dopant_percent": 4.1, "mostly_in_its_shell": "d", "on_the_replaced_atom_when_undoped_percent": 1.8}, "impurity_bands_in_the_gap": [{"spin": "majority", "mean_eV": 1.45, "range_eV": [1.21, 1.63], "filled_percent": 100, "on_the_dopant_percent": 65, "on_its_neighbours_percent": 21, "can_hold_electrons": 4}], "dopant's_own_levels": [{"shell": "d", "lies": "in the gap", "spin": "majority", "mean_eV": 1.45, "range_eV": [1.21, 1.63], "filled_percent": 100, "on_the_dopant_percent": 65}, {"shell": "d", "lies": "in the conduction band", "spin": "minority", "mean_eV": 4.07, "range_eV": [3.62, 4.45], "filled_percent": 0, "on_the_dopant_percent": 66}], "energies_looked_at_eV": [-1.2, 5.4]}, "TASK, a meta-GGA made for band gaps": {"k_mesh": "3×3×3, through Γ", "spin": "It was started with a moment, and the array's moments are all parallel. An edge's level is the two spins' mean.", "outcome": "It gives no free carriers.", "moment_bohr_magnetons": {"cell": 4.0, "in_the_dopant's_sphere": 3.11, "in_its_neighbours'": 0.24}, "undoped_gap_eV": 2.671, "gap_change_eV": 0.161, "conduction_edge": {"shift_eV": 0.13, "weight_kept_percent": 87, "on_the_dopant_percent": 5.8, "split_in_the_majority_spin_between": [{"shift_eV": -1.444, "weight_percent": 12}, {"shift_eV": 0.164, "weight_percent": 86}], "minority_spin_over_majority_eV": -0.066}, "valence_edge": {"shift_eV": -0.031, "weight_kept_percent": 90, "on_the_dopant_percent": 1.1, "minority_spin_over_majority_eV": 0.041}, "gap_between_the_cell's_filled_and_empty_bands_at_the_k_points_run_eV": 1.224, "conduction_band_at_the_level_that_one_electron_for_each_dopant_would_reach": {"slope_over_the_undoped_band's": 0.96, "with_only_the_seven_nearest_put_down_to_the_array": 0.95, "with_the_array's_own_slowing": 0.95, "weight_kept_percent": 94, "on_the_dopant_percent": 3.9, "mostly_in_its_shell": "d", "on_the_replaced_atom_when_undoped_percent": 2.1}, "scattering_potential_for_electrons_eV_ang3": 45.0, "impurity_bands_in_the_gap": [{"spin": "majority", "mean_eV": 1.34, "range_eV": [1.09, 1.57], "filled_percent": 100, "on_the_dopant_percent": 64, "on_its_neighbours_percent": 23, "can_hold_electrons": 4}], "dopant's_own_levels": [{"shell": "d", "lies": "in the gap", "spin": "majority", "mean_eV": 1.34, "range_eV": [1.09, 1.57], "filled_percent": 100, "on_the_dopant_percent": 64}, {"shell": "d", "lies": "in the conduction band", "spin": "minority", "mean_eV": 4.99, "range_eV": [4.6, 5.37], "filled_percent": 0, "on_the_dopant_percent": 71}], "energies_looked_at_eV": [-1.2, 6.3], "notes": ["The cell's own gap is narrower than that between these edges, since other states lie between them."]}, "LAK, a meta-GGA made for gaps and bonding": {"k_mesh": "3×3×3, through Γ", "spin": "It was started with a moment, and the array's moments are all parallel. An edge's level is the two spins' mean.", "outcome": "It gives no free carriers.", "moment_bohr_magnetons": {"cell": 4.0, "in_the_dopant's_sphere": 2.98, "in_its_neighbours'": 0.39}, "undoped_gap_eV": 1.981, "conduction_edge": {"note": "It isn't well defined, since the dopant spreads its weight over levels that lie well apart.", "split_in_the_majority_spin_between": [{"shift_eV": -0.799, "weight_percent": 25}, {"shift_eV": 0.27, "weight_percent": 73}]}, "valence_edge": {"shift_eV": -0.032, "weight_kept_percent": 90, "on_the_dopant_percent": 1.1, "minority_spin_over_majority_eV": 0.039}, "gap_between_the_cell's_filled_and_empty_bands_at_the_k_points_run_eV": 0.611, "conduction_band_at_the_level_that_one_electron_for_each_dopant_would_reach": {"slope_over_the_undoped_band's": 0.96, "with_only_the_seven_nearest_put_down_to_the_array": 0.96, "with_the_array's_own_slowing": 0.95, "weight_kept_percent": 94, "on_the_dopant_percent": 3.7, "mostly_in_its_shell": "d", "on_the_replaced_atom_when_undoped_percent": 1.9}, "impurity_bands_in_the_gap": [{"spin": "majority", "mean_eV": 1.31, "range_eV": [1.07, 1.49], "filled_percent": 100, "on_the_dopant_percent": 64, "on_its_neighbours_percent": 22, "can_hold_electrons": 4}], "dopant's_own_levels": [{"shell": "d", "lies": "in the gap", "spin": "majority", "mean_eV": 1.31, "range_eV": [1.07, 1.49], "filled_percent": 100, "on_the_dopant_percent": 64}, {"shell": "d", "lies": "in the conduction band", "spin": "minority", "mean_eV": 4.52, "range_eV": [4.1, 4.89], "filled_percent": 0, "on_the_dopant_percent": 65}], "energies_looked_at_eV": [-1.1, 5.6]}, "agreement": "The methods agree on the number of free carriers. At the undoped lattice the gap widens in HSE06 and TASK."}, "run_times": ["PBEsol relaxation of a doped cell in VASP, 14 runs (28 to 63 atoms): 138 to 1,350 s each on 8 vCPUs (AMD EPYC).", "r²SCAN relaxation of a doped cell in VASP, 8 runs (28 to 63 atoms): 680 to 8,997 s each on 32 vCPUs (AMD EPYC, Intel Xeon).", "r²SCAN relaxation of a doped cell in VASP, 3 runs (28 atoms): 822 to 1,161 s each on 16 vCPUs (AMD EPYC, Intel Xeon).", "r²SCAN bands of the doped cell in VASP (63 atoms): 1,313 s on 32 vCPUs (AMD EPYC).", "r²SCAN bands of the undoped cell in VASP (63 atoms): 956 s on 32 vCPUs (AMD EPYC).", "TASK bands of the doped cell in VASP (63 atoms): 2,095 s on 32 vCPUs (AMD EPYC).", "TASK bands of the undoped cell in VASP (63 atoms): 1,059 s on 32 vCPUs (AMD EPYC).", "LAK bands of the doped cell in VASP (63 atoms): 1,194 s on 32 vCPUs (Intel Xeon).", "LAK bands of the undoped cell in VASP (63 atoms): 660 s on 32 vCPUs (AMD EPYC).", "HSE06 bands of the doped cell in VASP (63 atoms): 12,224 s on 32 vCPUs (AMD EPYC).", "HSE06 bands of the undoped cell in VASP (63 atoms): 5,249 s on 32 vCPUs (AMD EPYC).", "r²SCAN stress of the doped cell in VASP (63 atoms): 1,363 s on 32 vCPUs (Intel Xeon).", "r²SCAN stress of the undoped cell in VASP (63 atoms): 613 s on 32 vCPUs (AMD EPYC)."]}